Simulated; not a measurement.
{"formula": "BaMnS2", "space_group": "P4/nmm", "property": "magnetocrystalline anisotropy and orbital moments", "method": {"name": "r²SCAN with spin–orbit coupling, in the projected form, by second variation", "program": "dft", "known_error": "On insulators with first-row d³ or high-spin d⁵ ions in our tests, it missed the measured anisotropy by up to 0.35 meV per magnetic atom. On eight of those in the DFT code, second variation missed by up to 0.13 meV, which was half of that crystal's measured value, and gave the wrong sign for one with a tiny anisotropy. r²SCAN has no unique form for spins that can tilt. On 60 random magnets with small cells, in the DFT code but with older PAW data and coarser k-meshes, the spin–orbit part in its multicollinear form, which we trust less, differed from the projected form's by a median of 21%, and had the other sign for 6. In the projected form, second variation came within 10% of self-consistent runs for 56 of the 58 of those that had both."}, "notes": ["These values belong to the calculated collinear order, which may well not be the real one, and another order would have others.", "In the calculated order, spins are opposed in half of the Mn–Mn pairs at 3.70 Å and in all at 4.66 Å. The real crystal's pattern can be another.", "The anisotropy is for 0 K, and includes the dipolar energy. We haven't tested the orbital moments against measurements.", "An element's sites are numbered as they come in the structure.", "The remaining notes are on the crystal's structure and ground state.", "Without a U, the gap in r²SCAN+rVV10 of a compound with moments on an open d shell can be several times too narrow.", "r²SCAN+rVV10 can choose the wrong magnetic order, or give one to a crystal that really has none."], "caution": "The crystal's structure or ground state is in some doubt; see the notes after the results.", "structure": {"origin_choice": 2, "cell": {"a": 4.663, "c": 9.001}, "sites": [["Ba", "2c", 0.25, 0.25, 0.3037], ["Mn", "2c", 0.25, 0.25, 0.9074], ["S", "2a", 0.75, 0.25, 0], ["S", "2c", 0.25, 0.25, 0.6468]], "relaxed_in": "r²SCAN+rVV10", "starting_structure": "a calculated one from the Alexandria database"}, "values": {"anisotropy_constant_MJ_per_m3": 0.12, "anisotropy_energy_meV_per_magnetic_atom": 0.072, "easy_axis": "[110]", "hard_axis": "c", "direction_is_clear_of_the_known_error": false, "orbital_moments_μB": {"spins along [110]": {"Mn": 0.007}, "spins along [1 −1 0]": {"Mn": 0.007}}}, "ground_state": {"method": "r²SCAN+rVV10", "program": "dft", "energy_above_hull_meV_per_atom": 37, "magnetic_order": "antiferromagnetic"}, "notes_on_the_results": {"notes": ["Spin–orbit coupling is added to the collinear state by second variation. In r²SCAN the spin moments within atomic spheres are Mn ±4.01, S2 ±0.04 μB. Without spin–orbit coupling, and on a rough k-mesh, the gap is about 1.3 eV.", "The easiest direction comes out as [110]. Spins along [1 −1 0] cost 0.072 meV per magnetic atom more, and along c, the hardest, 0.108. The barrier between the first two is K = 0.117 MJ/m³. In our tests on insulators semilocal functionals have missed by as much as this K, so which direction is easiest is in some doubt. The order has less symmetry than the crystal, and these directions are for one of its domains.", "In meV per magnetic atom, the energy along [1 −1 0] less that along [110] is made of −0.010 from spin–orbit coupling in second variation and +0.082 from the dipolar fields between the atoms (without a sample's shape). Half the change in each element's spin–orbit energy is Ba −0.002, Mn −0.009, S +0.001. That splits what two elements cause together equally between them, and would add up to the first part if second order were exact.", "Orbital moments are means over a site's atoms, projected on orthogonalised (Löwdin) atomic orbitals, in second variation, and positive where parallel to the atom's spin.", "The dipolar part is summed over the spin density of the run without spin–orbit coupling. It leaves out each atom's field on itself, taking an atom to be all the points that lie nearest to it. With touching spheres as the atoms, it would be +0.081 meV per magnetic atom, in place of +0.082.", "In its projected form, r²SCAN sees the spin density only along the direction that is being tested, so a tilt of the spins away from that direction has no exchange field.", "The finest k-mesh has 192 points, with a smearing of 0.05 eV. The directions are compared by their free energies at that smearing. The PAW data and the cutoff, of 528 eV, are the defaults of the DFT code.", "The remaining notes are on the crystal's structure and ground state.", "The crystal lies 37 meV per atom above another structure of this formula, one from the Materials Project in space group Pnma."]}, "run_times": {"this_property": ["r²SCAN single point (16 atoms, 24 k-points, spin-polarised): 20 s on 4 vCPUs (Intel Xeon).", "NumPy and SciPy, dipolar sum over the spin density: 13 s on 4 vCPUs (Intel Xeon).", "r²SCAN single point with force-theorem magnetic anisotropy, continued from the converged state, 2 runs (16 atoms, 24 k-points, spin-polarised): 85 s and 3.5 min (192-point k-mesh for the non-self-consistent bands) on 4 vCPUs (Intel Xeon).", "Together these used 22 vCPU-minutes."]}}